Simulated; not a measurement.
{"formula": "PrScO3", "space_group": "Pnma", "property": "elastic stiffness", "method": {"name": "r²SCAN, from the stresses under strains of about 1% with the atoms relaxed, at 0 K", "program": "our DFT code", "known_error": "In our tests of r²SCAN on semiconductors and insulators without moments, the bulk modulus was typically 6% from the measured one (167 crystals), and the shear modulus 4%, mostly too high (57)."}, "notes": ["The constants are the independent ones, in Voigt's notation, with x along a and y in the plane of a and b.", "The first three moduli are a polycrystal's, as Hill's means of Reuss's and Voigt's bounds, and they give the sound speeds and the Debye temperature. The hydrostatic bulk modulus is a single crystal's, in the limit of zero pressure. The minimum conductivity is Cahill's estimate of what vibrations alone would carry in the same solid fully disordered, at high temperature, and isn't the crystal's.", "An elastically stable crystal can still have unstable vibrations.", "With 4f held in the core, any softening from those electrons' order or their response to a strain is left out. In our tests on 19 such crystals of trivalent lanthanides, eight of them elements, the bulk modulus was typically 4% from the measured one.", "The remaining notes are on the crystal's structure and ground state.", "Pr is calculated as trivalent, with its 4f electrons held in the core, so their moment and levels are left out. Its PAW file is pslibrary's, regenerated with an added f projector that was set by agreement with VASP.", "Pr's filled 4f level can really lie above the anions' bands, and narrow the gap greatly.", "The gap in r²SCAN is usually too narrow, unless a real 4f level lies inside it."], "structure": {"cell": {"a": 5.812, "b": 8.054, "c": 5.618}, "sites": [["Pr", "4c", 0.0536, 0.25, 0.4855], ["Sc", "4a", 0, 0, 0], ["O", "4c", 0.4638, 0.25, 0.603], ["O", "8d", 0.2023, 0.5548, 0.7017]], "relaxed_in": "r²SCAN", "starting_structure": "a measured one from the Crystallography Open Database"}, "values": {"bulk_modulus_GPa": 172, "shear_modulus_GPa": 87.6, "young_modulus_GPa": 225, "poisson_ratio": 0.28, "elastically_stable": true, "elastic_constants_GPa": {"C11": 274, "C12": 112, "C13": 129, "C22": 269, "C23": 115, "C33": 292, "C44": 90.4, "C55": 85.4, "C66": 105}, "density_g_per_cm3": 5.91, "hydrostatic_bulk_modulus_GPa": 171, "bulk_modulus_bounds_GPa": [171, 172], "shear_modulus_bounds_GPa": [87.1, 88.1], "universal_anisotropy_index": 0.06, "bulk_over_shear_modulus": 1.96, "young_moduli_along_x_y_z_GPa": [200, 206, 214], "linear_compressibilities_along_x_y_z_per_TPa": [1.95, 2.18, 1.71], "longitudinal_sound_speed_km_per_s": 6.99, "transverse_sound_speed_km_per_s": 3.85, "mean_sound_speed_km_per_s": 4.29, "debye_temperature_K": 541, "minimum_lattice_thermal_conductivity_W_per_m_K": 1.5}, "measured": ["Measured: density 5.965 g/cm³ (perovskite, from unit-cell volume)."], "ground_state": {"method": "r²SCAN", "program": "our DFT code", "energy_above_hull_meV_per_atom": 0, "magnetic_order_without_4f_moments": "none"}, "run_times": {"this_property": ["Our DFT code, r²SCAN relaxation in a fixed cell for the elastic constants, 7 runs (20 atoms, 72 k-points): from 9 s (2 steps) to 19 s (4 steps) on 16 vCPUs, summing to 1.8 min."]}}